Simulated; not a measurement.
{"formula": "ZnS", "space_group": "F-43m", "property": "doping limits", "method": {"name": "r²SCAN supercells of the charged native defects, at one k-point, corrected for their size, and set against HSE06's band edges, with the energies of some that come near setting a limit from a larger supercell of 128 atoms", "program": "VASP 6.6.1, with our DFT code for the band edges and the permittivity, and pydefect 0.10.1 for the correction", "known_error": "Where two crystals' limits differed by 0.75 eV or more, the one with the lower value had reached the higher measured carrier density in 26 of 26 p-type pairs, mostly against three oxides, and 36 of 47 n-type ones, and in wide gaps the limits can be too hopeful by 0.7 eV or more."}, "notes": ["The limits are from vacancies of Zn and S; interstitial Zn and S; the antisites S on Zn and Zn on S. Net charges are in brackets, with any spin. With its electrons paired, each is taken at its usual charges, or, if it has none, at growing charges of both signs, up to one that is too great for it, and beyond 4 only as far as its ions' full charges lead. Unpaired electrons are tried where one of those states has a level for them. A listed state needn't be the defect's stable one anywhere in the gap, and at a high charge may include carriers that the host traps beside it. The supercell has 54 atoms, and its images lie 11.4 Å apart. There, at one mean-value k-point, away from Γ, VASP relaxed 31 defect structures with PBEsol, and then, with r²SCAN, each defect's best at each charge that it held. A relaxation stops, often at its first step in the second functional, once it is predicted to gain under 4 meV more in the first or 8 meV in the second, and that gain is counted. One that runs out of steps may have up to 50 meV left. The size correction (after Kumagai and Oba) uses a static permittivity of 8.5.", "A limit is the Fermi level at which the first of these native defects costs nothing, and says nothing of whether a dopant dissolves or is shallow.", "The remaining notes are on the crystal's structure and ground state.", "The gap in r²SCAN is typically 20 to 30% too narrow, by our tests."], "structure": {"cell": {"a": 5.39}, "sites": [["Zn", "4a", 0, 0, 0], ["S", "4c", 0.25, 0.25, 0.25]], "relaxed_in": "r²SCAN", "starting_structure": "a measured one from the Crystallography Open Database"}, "values": {"host_band_gap_eV": 3.37, "p_type_limit_above_valence_band_eV": -0.36, "n_type_limit_below_conduction_band_eV": 0.12, "growth_for_these_limits": "the best for each doping"}, "ground_state": {"method": "r²SCAN", "program": "our DFT code", "energy_above_hull_meV_per_atom": 0, "magnetic_order": "none"}, "notes_on_the_results": {"notes": ["Aligned by the mean electrostatic potential, HSE06's valence-band top lies 0.46 eV below r²SCAN's, and its conduction-band bottom 0.20 eV above r²SCAN's, whose gap is 2.71 eV with the supercell's settings. The chemical potentials are bounded by the crystal's competing phases, calculated in our DFT code with r²SCAN at 0 K. Any lower form of its own formula is ignored.", "With r²SCAN, VASP also relaxed the defects that come within 0.2 eV of setting a limit in a larger supercell, of 128 atoms whose images lie 15.2 Å apart, and corrected them likewise. That changed their energies by −0.04 eV for interstitial Zn (2+), −0.01 eV for the S vacancy (2+) and +0.01 eV for the Zn vacancy (2−). The results include those changes, while the structures and the other defects' energies are the first cell's. The first cell alone gave a p-type limit of −0.38 eV and an n-type limit of 0.12 eV. In our tests, doubling the cell once more moved such defects' pinning levels by 0.03 eV on average, either way, and by 0.16 at most.", "p-type limit: −0.36 eV, counted from the valence-band top into the gap, and so inside the band. Only with the Fermi level there would interstitial Zn (2+) cost nothing. In a gap this wide, the error in that edge leaves it open whether p-type doping is hindered. This is in the growth that favours p-type doping most, with chemical potentials, counted from the elements at 0 K, of −1.96 eV for Zn and 0.00 eV for S, in equilibrium with elemental S.", "In that growth, with the Fermi level at the valence-band top, the formation energies, in the order in which the donors would pin it, are 0.72 eV for interstitial Zn (2+), 0.83 eV for the S vacancy (2+), 1.27 eV for S on Zn (2+), 3.71 eV for Zn on S (4+), 3.67 eV for Zn on S (3+, spin 1/2), 1.62 eV for S on Zn (+, spin 1/2), 3.42 eV for Zn on S (2+), 2.83 eV for the S vacancy (+, spin 1/2), 3.43 eV for interstitial Zn (+, spin 1/2) and 5.04 eV for Zn on S (+, spin 1/2). Where a defect costs more at a greater charge, by these energies it never takes that charge with the Fermi level in the gap. Interstitial Zn (2+) has 4 S at 2.34 Å and 1 Zn at 2.84 Å.", "n-type limit: 0.12 eV, counted from the conduction-band bottom into the gap. With the Fermi level there, the Zn vacancy (2−) costs nothing. The mean of this limit and that from DD-RSH-CAM's edge is too near zero to tell whether n-type doping is hindered. This is in the growth that favours n-type doping most, with chemical potentials, counted from the elements at 0 K, of 0.00 eV for Zn and −1.96 eV for S, in equilibrium with elemental Zn.", "In that growth, with the Fermi level at the conduction-band bottom, the formation energies, in the order in which the acceptors would pin it, are −0.23 eV for the Zn vacancy (2−), 1.39 eV for the S vacancy (2−), 2.39 eV for the S vacancy (3−, spin 1/2), 5.19 eV for Zn on S (4−), 4.03 eV for Zn on S (3−, spin 1/2), 2.83 eV for Zn on S (2−), 1.78 eV for the S vacancy (−, spin 1/2), 4.62 eV for interstitial S (2−), 2.36 eV for the Zn vacancy (−, spin 1/2), 2.64 eV for Zn on S (−, spin 1/2) and 5.39 eV for interstitial S (−, spin 1/2). Where a defect costs more at a greater charge, by these energies it never takes that charge with the Fermi level in the gap. Around the Zn vacancy (2−), its 4 nearest S (at first 2.33 Å away) move about 0.1 Å inwards.", "HSE06 often falls short in a gap this wide. DD-RSH-CAM, a hybrid whose exact exchange follows the crystal's screening in r²SCAN, puts the band edges 4.1 eV apart, by our DFT code and without spin–orbit coupling. With its edges in place of HSE06's, the same defects would give a p-type limit of 0.09 eV and an n-type limit of 0.38 eV. In our tests on four oxides and nitrides, published n-type limits lay within about 0.2 eV of DD-RSH-CAM's, and three p-type ones between the two hybrids'.", "S on Zn (4+) and S on Zn (3+) are left out, since each doesn't hold that charge here, and takes electrons from the valence band or from distant atoms. Whether a defect holds a charge was tested only in PBEsol or r²SCAN, so a state that is left out might be held with the Fermi level between r²SCAN's band edge and HSE06's. The p-type limit lies beyond r²SCAN's own band edge, so such a state could pin the Fermi level sooner. A hole or an electron in a wide orbital that is made of a band's own states is taken to move with that band's edge from r²SCAN to HSE06. The formation energies above include that change, which is 0.46 eV for the Zn vacancy (−, spin 1/2)."]}, "run_times": {"this_property": ["Our DFT code, r²SCAN single point (2 atoms, 6×6×6 k-mesh): 4 s on 4 vCPUs (AMD EPYC).", "Our DFT code, HSE06 single point (2 atoms, 6×6×6 k-mesh): 4 s on 16 vCPUs (AMD EPYC).", "Our DFT code, r²SCAN single point with band energies (2 atoms, 432 k-points, bands at 4 k-points): 3 s on 4 vCPUs (AMD EPYC).", "Our DFT code, r²SCAN DFPT Γ-point phonons, permittivity and Born charges with their ground state (2 atoms, 7×7×7 k-mesh, 7×7×7 k-mesh for the density and further k-points of its own for the field's response): 7 s on 4 vCPUs (AMD EPYC).", "pydefect, finite-size charge corrections, 55 runs: 2 to 3 s each on 4 vCPUs, summing to 2.2 min.", "Our DFT code, r²SCAN DFPT permittivity and Born charges with their ground state (2 atoms, 7×7×7 k-mesh, 7×7×7 k-mesh for the density and further k-points of its own for the field's response): 6 s on 4 vCPUs (AMD EPYC).", "Our DFT code, RPA@r²SCAN dielectric matrix at one q-point with its ground state (2 atoms, 2×2×2 k-mesh, 351 empty bands, 150 eV screening cutoff): 2 s on 4 vCPUs (AMD EPYC).", "Our DFT code, DD-RSH-CAM single point (2 atoms, 6×6×6 k-mesh): 6 s on 16 vCPUs (AMD EPYC).", "Its runs, timed or not, include those on the perfect crystal, and any on an element, but not those behind its hull of competing phases."]}}